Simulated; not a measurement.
{"formula": "LaMgAl3", "space_group": "I-4m2", "property": "orbital make-up of the electronic states", "method": {"name": "r²SCAN, with Löwdin's projections of the states", "program": "our DFT code", "known_error": "In our tests on 61 crystals, our DFT code and VASP agreed within 0.05 eV on a centre and 1 point on a share nine times in ten, but another choice of orbitals often changes a share by 10 to 60% of itself, and typically moves a centre by 0.1 eV, or by 0.3 for an early metal's d and 0.7 for a metal's p."}, "notes": ["Our DFT code projects the states on free atoms' orbitals, made orthogonal by Löwdin's method, and our own script averages over energy, so counts and shares are approximate.", "A shell's centre is the mean energy of the middle 80% of its filled states, over all its element's atoms, and its marks are the means around their 10% and 90% points. Its count includes its share of the bonds, so a formally empty shell has one too.", "Energies are from the Fermi level, and states are counted down to −12 eV, or −17 for La 5d and Al 3p. A shell may have gaps between its marks, so its centre is a mean and needn't be a level. Weight in a distant band can pull a mark far out, and the centre too.", "Densities of states are of both spins, and are converged to about 5%, except beside narrow peaks and in dips. Those at the Fermi level are averaged over about 0.1 eV, so beside a steep edge they take in its tail.", "The rest of the states lies in shells that aren't named, such as most elements' outer s, or in no orbital, as between the atoms. Most metals' empty p shells aren't projected on, so their neighbours' counts and shares take in part of that weight.", "The d shell of La is wide enough to take in part of the neighbours' states, so its weight in the filled states and at the Fermi level can be too high.", "The f shell of La is empty in the free atom, so its count is mixed in from other states, and its weight in the filled states and at the Fermi level depends much on the projection."], "values": {"filled_shells": {"La 5d": {"electrons_per_atom": 2.3, "centre_eV": -2.15, "lower_mark_eV": -5.9, "upper_mark_eV": -0.5}, "La 4f": {"electrons_per_atom": 0.1, "centre_eV": -1.55, "lower_mark_eV": -4.2, "upper_mark_eV": -0.2}, "Al 3p": {"electrons_per_atom": 2.4, "centre_eV": -2.86, "lower_mark_eV": -6.3, "upper_mark_eV": -1.0}}, "states_at_the_fermi_level_per_eV_per_atom": 0.38, "mean_states_per_eV_per_atom_in_ranges_from_the_fermi_level": {"−1.5 to 0 eV": 0.34, "−0.3 to 0 eV": 0.24, "0 to 0.3 eV": 0.58, "0 to 1.5 eV": 0.67}, "shares_at_the_fermi_level_percent": {"La 5d": 35, "Al 3p": 35, "La 4f": 7, "the rest": 23}, "states_at_the_fermi_level_per_eV_per_atom_of_its_element": {"La 5d": 0.68, "La 4f": 0.14, "Al 3p": 0.22}}, "structure": {"cell": {"a": 4.422, "c": 11.474}, "sites": [["La", "2a", 0, 0, 0], ["Mg", "2c", 0, 0.5, 0.25], ["Al", "2d", 0, 0.5, 0.75], ["Al", "4e", 0, 0, 0.3894]], "relaxed_in": "r²SCAN", "starting_structure": "a calculated one from the Alexandria database"}, "ground_state": {"method": "r²SCAN", "program": "our DFT code", "energy_above_hull_meV_per_atom": 24, "magnetic_order": "none"}, "notes_on_the_results": {"notes": ["Within 1.5 eV of the Fermi level the density of states, per eV and atom and averaged over about 0.1 eV, is highest (1.07) at +1.30 eV. Within 1.5 eV of the Fermi level it is lowest (0.22) at −0.20 eV."]}, "run_times": {"this_property": ["Our DFT code, r²SCAN single point with density of states (5 atoms, 9×9×9 k-mesh, 16×16×16 k-mesh for the density of states): 55 s on 4 vCPUs (AMD EPYC)."]}}